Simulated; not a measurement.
{"formula": "RbSrCl3", "space_group": "Pnma", "property": "Seebeck coefficient against doping and temperature", "of": {"carriers": "electrons"}, "method": {"name": "Boltzmann equation at a constant relaxation time, on HSE06's bands with spin–orbit coupling, as our own script fitted them to its levels and r²SCAN's", "program": "The DFT code and BoltzTraP2 26.3.1", "known_error": "In our only tests with gaps over 1 eV in r²SCAN, on three oxides and TiCoSb, whose gaps reach 2.2 eV, it fell short of all 14 measured coefficients, typically by a third. Our checks add no k-points between the lines that a note describes, so a value can occasionally be off by several times what they show, above all where many bands cross near an edge, as in a supercell."}, "notes": ["Each mass is that of one parabolic band with as many electrons and the same conductivity or Seebeck coefficient.", "The values without an axis are for grains of all orientations side by side.", "While one sign of carrier conducts, the coefficient depends on how the relaxation time changes with energy, and not on its length. The second set of values has scattering in proportion to the density of states, which in doped crystals missed measurements by more, nearly always falling short, and sometimes had the wrong sign.", "The highest power factor is sought among the dopings of 10¹⁷ to 10²¹ per cm³ that give the coefficient the carriers' own sign, and leave the Fermi level within 0.5 eV of the gap.", "Doping only moves the Fermi level in the static crystal's bands, which is crude at 10²¹ per cm³. Phonon drag and polarons are left out, and whether the crystal can be so doped or so heated isn't calculated.", "The remaining notes are on the crystal's structure and ground state.", "The gap of a halide in r²SCAN+rVV10 is typically 25 to 35% too narrow, by our tests."], "structure": {"cell": {"a": 7.98, "b": 10.88, "c": 7.514}, "sites": [["Rb", "4c", 0.0733, 0.25, 0.4746], ["Sr", "4a", 0, 0, 0], ["Cl", "4c", 0.4646, 0.25, 0.6088], ["Cl", "8d", 0.1981, 0.5558, 0.6918]], "relaxed_in": "r²SCAN+rVV10", "starting_structure": "a calculated one from the Materials Cloud three-dimensional crystals database, as copied in the data set Massive Atomic Diversity"}, "values": {"net_doping_per_cm3": [1e+18, 1e+19, 1e+20, 1e+21], "seebeck_coefficient_microvolt_per_K": {"300 K": [-380, -192, -59, null], "600 K": [-471, -277, -109, null], "900 K": [-525, -329, -149, null]}, "seebeck_coefficient_with_scattering_by_density_of_states_microvolt_per_K": {"300 K": [-335, -151, -37, null], "600 K": [-424, -231, -74, null], "900 K": [-475, -280, -106, null]}, "seebeck_coefficient_by_axis_microvolt_per_K": {"a": {"300 K": [-380, -192, -59, null], "600 K": [-472, -277, -108, null], "900 K": [-525, -329, -149, null]}, "b": {"300 K": [null, null, -58, null], "600 K": [-471, -276, -109, null], "900 K": [-525, -328, -148, null]}, "c": {"300 K": [-380, -192, -59, null], "600 K": [-471, -277, -109, null], "900 K": [-525, -329, -148, null]}}, "conductivity_over_relaxation_time_1e18_per_ohm_m_s": {"300 K": [0.067, 0.66, 6.3, null], "600 K": [0.065, 0.64, 6.2, null], "900 K": [0.063, 0.63, 6.1, null]}, "conductivity_over_relaxation_time_by_axis_1e18_per_ohm_m_s": {"a": {"300 K": [0.067, 0.66, 6.4, null], "600 K": [0.065, 0.65, 6.2, null], "900 K": [0.063, 0.63, 6.1, null]}, "b": {"300 K": [null, null, 6.2, null], "600 K": [0.064, 0.63, 6.1, null], "900 K": [0.062, 0.61, 5.9, null]}, "c": {"300 K": [0.067, 0.67, 6.3, null], "600 K": [0.065, 0.65, 6.2, null], "900 K": [0.063, 0.63, 6.1, null]}}, "fermi_level_above_the_conduction_band_bottom_eV": {"300 K": [-0.05, 0.02, 0.18, null], "600 K": [-0.15, -0.02, 0.17, null], "900 K": [-0.28, -0.09, 0.15, null]}, "conductivity_mass_in_electron_masses": {"300 K": [0.42, 0.43, 0.45, null], "600 K": [0.44, 0.44, 0.46, null], "900 K": [0.45, 0.45, 0.47, null]}, "seebeck_mass_in_electron_masses": {"300 K": [0.41, 0.42, 0.43, null], "600 K": [0.42, 0.42, 0.43, null], "900 K": [0.43, 0.43, 0.43, null]}, "highest_power_factor_over_relaxation_time_1e10_W_per_m_K2_s": {"300 K": 2.7, "600 K": 7.5, "900 K": 13}, "doping_at_that_power_factor_per_cm3": {"300 K": 3e+19, "600 K": 7e+19, "900 K": 1e+20}, "seebeck_coefficient_at_that_power_factor_microvolt_per_K": {"300 K": -125, "600 K": -135, "900 K": -133}, "gap_of_these_bands_eV": 6.76}, "ground_state": {"method": "r²SCAN+rVV10", "program": "dft", "energy_above_hull_meV_per_atom": 33, "magnetic_order": "none"}, "notes_on_the_results": {"notes": ["The bands are r²SCAN's, corrected by a fit to HSE06's own levels at 35 k-points. Near the edges the fit misses a point that is left out of it by about 1 meV, on average.", "The bands have a gap of 6.76 eV, against a gap of 6.13 eV in r²SCAN with spin–orbit coupling.", "Within 0.3 eV of their bottom, the conduction bands have minima at Γ (one valley).", "The sums count the calculated bands' states within 1.2 eV of the band edges, with BoltzTraP2's limit on the Fermi function's argument (fd._FD_XMAX) set to 60. For the second set, our script finds the mean squared velocity at each energy in bins of 0.005 meV, on up to eight randomly shifted k-meshes.", "BoltzTraP2 interpolated the bands from 205 k-points that symmetry leaves distinct, and misses further points near the edges by about 1 meV. The crystal's lattice planes lie up to 10.9 Å apart, so each k-point near a band edge was put on a line of 12 across the zone, at right angles to those planes. As a check, the sums were repeated with lines of half as many, and with a Fourier series that is smoother from one line to the next, each time with other random shifts. That changes the given tables of Seebeck coefficients and conductivities by 5% or less, with a coefficient's size taken as at least 86 μV/K and at most 500. Any that it changes by over 5%, or doesn't give, is null, as is an axis's coefficient wherever its conductivity is. So is any mass or power factor that rests on one, or itself changes by over 10%, or whose best doping isn't settled.", "A Seebeck coefficient is also null where the Fermi level would lie over 0.5 eV beyond the gap, which wasn't calculated."]}, "run_times": {"this_property": ["r²SCAN single point (20 atoms, 3×3×3 k-mesh): 15 s on 4 vCPUs (AMD EPYC).", "r²SCAN single point (20 atoms, 72 k-points): 7 s on 16 vCPUs (AMD EPYC).", "r²SCAN single point with band energies (20 atoms, 3×3×3 k-mesh, bands at 54 k-points): 14 s on 16 vCPUs (AMD EPYC).", "r²SCAN single point with band energies (20 atoms, 3×3×3 k-mesh, bands at 9 k-points): 17 s on 4 vCPUs (AMD EPYC).", "r²SCAN+SOC single point with band energies, 4 runs (20 atoms, 3×3×3 k-mesh): from 33 s (bands at 5 k-points) to 75 s (bands at 49 k-points) on 16 vCPUs (Intel Xeon), summing to 3.5 min.", "Gaussian-process model of a hybrid's correction to the bands, 3 runs: 1 to 2 s each on 4 vCPUs (AMD EPYC), summing to 5 s.", "HSE06+SOC single point with band energies, 3 runs (20 atoms, 8 k-points, light settings): from 3.5 min (bands at 9 k-points) to 5.4 min (bands at 12 k-points) on 32 vCPUs (Intel Xeon), summing to 13 min.", "r²SCAN+SOC single point with band energies, 2 runs (20 atoms, 3×3×3 k-mesh): 3.6 min (bands at 71 k-points) and 4.2 min (bands at 70 k-points) on 16 vCPUs (Intel Xeon).", "BoltzTraP2, band interpolation and Boltzmann transport, 3 runs (20 atoms, 35 bands): from 25 s (205 irreducible k-points) to 28 s (143 irreducible k-points) on 4 vCPUs (AMD EPYC), summing to 79 s.", "BoltzTraP2, band interpolation and search for valleys (20 atoms, 35 bands, 70 irreducible k-points): 2 s on 4 vCPUs (AMD EPYC).", "Together these used 10 vCPU-hours."]}}